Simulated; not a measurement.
{"formula": "K2LiAlP2", "space_group": "Ibam", "property": "lattice thermal conductivity", "of": {"temperature_K": 600}, "method": {"name": "the phonons' Boltzmann equation with three-phonon, four-phonon and isotope scattering, and wave-like tunnelling between branches, on forces from r²SCAN", "program": "The DFT code, phono3py 4.13 and FourPhonon 1.3, with our own scripts for the force constants", "known_error": "In our tests near 300 K, some in PBEsol, crystals that were too anharmonic for this method or had imaginary modes came out at 0.3 to 4 times the measured value."}, "notes": ["The crystal is taken as perfectly ordered, and any mixing of its elements on one kind of site, as in a solid solution, would usually lower the conductivity, and greatly if their masses differ widely.", "Wavevectors q are in the reciprocal axes of the conventional cell. After ≡ comes the shortest equivalent one.", "The remaining notes are on the crystal's structure and ground state.", "The gap in r²SCAN is typically 20 to 30% too narrow, by our tests."], "caution": "Some of these results are doubtful; see the notes after them.", "structure": {"cell": {"a": 6.145, "b": 14.741, "c": 6.092}, "sites": [["K", "8j", 0.2265, 0.1741, 0], ["Li", "4a", 0, 0, 0.25], ["Al", "4b", 0.5, 0, 0.25], ["P", "8j", 0.2207, 0.4114, 0]], "relaxed_in": "r²SCAN", "starting_structure": "a calculated one from the Materials Project"}, "values": {"conductivity_W_per_m_K": null}, "ground_state": {"method": "r²SCAN", "program": "dft", "energy_above_hull_meV_per_atom": 0, "magnetic_order": "none"}, "notes_on_the_results": {"notes": ["The conductivity isn't settled, since in displacements as large as thermal motion's at 600 K the cubic forces are 30.4% of the harmonic ones, and we trust force constants of the lattice at rest only up to 30%. Its phonons' widths are on average 3.6% of their frequencies. The fitted force constants give no imaginary phonon.", "The solution itself came to 1.98 W/(m K), as a mean over directions. That and the figures below may be far off, and count as no values. In our tests, crystals that were too anharmonic mostly came out at 0.4 to 0.9 times their measured conductivities, but CuI at 4 times. The force constants were fitted to the forces in 118 randomly displaced supercells, with Born charges found by perturbation theory with r²SCAN.", "By direction, the solution came to 2.08 W/(m K) along a, 1.02 along b and 2.83 along c.", "The heat capacity is 1.75 MJ/(m³ K). In displacements as large as classical thermal motion's, the cubic forces are 30% of the harmonic ones. The strongest bonds set that figure, which says little of a loosely held atom. Over all the modes, most of which carry little heat, the phonons' widths are on average 3.6% of their frequencies. Four-phonon collisions make 13% of the scattering of those that carry the heat.", "Half of the heat is carried by phonons below 64 cm⁻¹, and nine tenths below 192, in a spectrum that reaches 437. Half is carried by free paths of over 12 nm, in modes that hold 1.4% of the heat capacity. Half is carried by phonons that are faster than 2.9 km/s, and half by those that live longer than 3.3 ps. These medians follow whichever modes still carry the heat, so more scattering can raise them. Those figures are of the mean over directions. In the worst one, half of the heat is carried by modes that hold 0.31% of the heat capacity, and the carriers' velocities have a median component that way of 1.9 km/s, and their lifetimes a median of 6.8 ps. In the best, those are 1.3%, 2.5 km/s and 3.1 ps.", "By frequency, in steps of 25 cm⁻¹ from zero, the shares of the heat are 11, 26, 22, 16, 6, 4, 3, 5, 2 and 2%, with 5% above 250. By branch, counted from the lowest at each wavevector, the first 6 carry 27, 23, 23, 1, 1 and 1%, and the other 30 together 25%.", "These are the 8 modes with the largest shares of the heat on this mesh of 810 wavevectors, each with its number of equivalent wavevectors, its frequency, speed and lifetime, and their joint share: branch 3 at q = (0, 1/5, 1/9), ×4, 41 cm⁻¹, 5.7 km/s, 11 ps, 2.4%; branch 3 at q = (0, 0, 1/9), ×2, 38 cm⁻¹, 6.1 km/s, 14 ps, 2.2%; branch 3 at q = (1/9, 1/5, 1/9), ×8, 53 cm⁻¹, 5.3 km/s, 5.5 ps, 1.9%; branch 3 at q = (1/9, 1/5, 0), ×4, 39 cm⁻¹, 5.2 km/s, 9.2 ps, 1.7%; branch 3 at q = (1/9, 0, 0), ×2, 35 cm⁻¹, 5.7 km/s, 10 ps, 1.4%; branch 3 at q = (0, 1/5, 0), ×2, 21 cm⁻¹, 4.6 km/s, 24 ps, 1.4%; branch 1 at q = (1/9, 0, 0), ×2, 17 cm⁻¹, 2.9 km/s, 38 ps, 1.4%; branch 3 at q = (1/9, 0, 1/9), ×4, 49 cm⁻¹, 5.5 km/s, 6.3 ps, 1.3%. The modes nearest Γ also stand for the longer waves that the mesh misses, so their shares, and those of the lowest frequencies, depend on the mesh.", "It would be 15% higher without four-phonon scattering, the same with one isotope of each element, and the same by relaxation times. Tunnelling between modes gives 10% of it, or 0.21 W/(m K), which is left out of the shares of the heat above. Our own correction for the longest sound waves, which phono3py's mesh samples poorly, gives 9% of the conductivity. In grains of 100 nm, whose walls scatter every phonon, it is 1.67 W/(m K), or 84% as much. That includes 0.21 W/(m K) of tunnelling, which was calculated again with the walls' scattering added to the modes' widths. Of the heat in those grains, tunnelling aside, half is carried below 74 cm⁻¹ and nine tenths below 204, and the lowest three branches carry 68%. With tunnelling, the conductivity within such a grain is 1.76 W/(m K) along a, 0.80 along b and 2.44 along c. Tunnelling isn't calculated again for the mean values without four-phonon scattering and with one isotope of each element, but is held at 0.21 W/(m K).", "By the fitted force constants, the lowest optical mode at Γ is 108 cm⁻¹, moving the atoms mostly along c, with 99% of its kinetic energy on K; and the lowest mode of the waves that double the cell, at the zone-boundary point q = (0, 0, 1) ≡ (0, 1, 0), is 45 cm⁻¹, moving the atoms mostly along c, with 41% of its kinetic energy on P, 35% on K and 19% on Al. A mode can be low because its atoms are heavy, so these shares needn't show which atom is held most loosely.", "A separate calculation of its harmonic spectrum, by frozen waves, found no imaginary mode at its own wavevectors."]}, "run_times": {"this_property": ["Drawing of randomly displaced supercells: 1 s on 4 vCPUs (Intel Xeon).", "r²SCAN single point, 90 runs: from 7 s (60 atoms, 4 k-points) to 28 s (60 atoms, 6 k-points) on 16 vCPUs, summing to 18 min.", "r²SCAN single point, 32 runs: from 13 s to 22 s (both of those: 36 atoms, 2×2×2 k-mesh) on 4 vCPUs (AMD EPYC), summing to 9.7 min.", "r²SCAN DFPT permittivity and Born charges with their ground state (12 atoms, 64 k-points, further k-points of its own for the field's response): 10 s on 16 vCPUs (AMD EPYC).", "phono3py and FourPhonon, phonon Boltzmann transport with three-phonon scattering and randomly sampled four-phonon processes, after a fit of force constants to given forces (12 atoms, 810 three-phonon q-points): 5.2 min on 16 vCPUs (AMD EPYC).", "Together these used 6.9 vCPU-hours."]}}